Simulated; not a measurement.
{"formula": "SrNb2O6", "space_group": "Pbam", "property": "lattice thermal conductivity", "of": {"temperature_K": 300}, "method": {"name": "harmonic phonons by finite displacements in r²SCAN", "program": "Our DFT code for the forces and phonopy 4.13 for the interpolation, with our own scripts for the force constants and sums", "known_error": "In our tests of r²SCAN, 11 of 136 crystals with a measured structure had an imaginary mode, and in 7 crystals whose lowest mode was at 20i to 73i cm⁻¹, VASP's lay within 9 cm⁻¹ of it."}, "notes": ["Wavevectors q are in the reciprocal axes of the conventional cell.", "The remaining notes are on the crystal's structure and ground state.", "In a wide-gap oxide of Ti, V, Nb, Ta, Mo or W, the gap in r²SCAN is typically 0 to 15% below the measured edge of absorption, by our tests."], "caution": "Some of these results are doubtful; see the notes after them.", "values": {"conductivity_W_per_m_K": null}, "structure": {"cell": {"a": 5.862, "b": 10.669, "c": 3.847}, "sites": [["Sr", "2a", 0, 0, 0], ["Nb", "4h", 0.0452, 0.3519, 0.5], ["O", "4g", 0.1023, 0.3606, 0], ["O", "4h", 0.1031, 0.8024, 0.5], ["O", "4h", 0.2102, 0.54, 0.5]], "relaxed_in": "r²SCAN", "starting_structure": "a guess, made by putting other elements into another crystal's structure, and relaxing or resizing it with learned potentials"}, "ground_state": {"method": "r²SCAN", "program": "our DFT code", "energy_above_hull_meV_per_atom": 22, "magnetic_order": "none"}, "notes_on_the_results": {"notes": ["No conductivity was calculated, since the Boltzmann equation needs every phonon to be real.", "There are imaginary modes at 2 of the 8 wavevectors that were calculated. The lowest calculated mode is 76i cm⁻¹ at q = (0, 0, 1/2). It has 76% of its kinetic energy on O and 20% on Sr. O moves furthest. So the crystal would distort at 0 K, unless zero-point motion prevents it. Heat can make such a structure stable, which harmonic phonons can't show.", "The remaining notes are on the crystal's structure and ground state.", "The crystal lies 22 meV per atom above another structure of this formula, a measured one (COD 1530911) in space group P2_1/c."]}, "run_times": {"this_property": ["Our DFT code, r²SCAN single point, 21 runs (18 atoms, 64 k-points): 16 to 32 s each on 4 vCPUs (AMD EPYC), summing to 9.4 min.", "Our DFT code, r²SCAN single point, 61 runs (36 atoms, 32 k-points): 13 to 22 s each on 16 vCPUs (AMD EPYC), summing to 17 min.", "Our DFT code, r²SCAN DFPT permittivity and Born charges with their ground state (18 atoms, 40 k-points, further k-points of its own for the field's response): 18 s on 16 vCPUs (AMD EPYC).", "phonopy, phonon spectrum and thermal properties from given force constants (18 atoms): 4 s on 4 vCPUs (AMD EPYC).", "phonopy, phonon density of states from given force constants (18 atoms): 2 s on 4 vCPUs (AMD EPYC).", "Together these used 5.3 vCPU-hours."]}}